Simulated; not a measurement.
{"formula": "CaFe3Ti4O12", "space_group": "Im-3", "property": "band gap and magnetic moments under pressure", "method": {"name": "r²SCAN+U (U = 2.5 eV on Fe and 1.4 eV on Ti), from cells of slightly less and more volume with the shape and atoms relaxed, at 0 K", "program": "dft", "known_error": "In our tests of r²SCAN on nine mostly stiff crystals without moments, the gap's dE/d ln V was on average 1.0 eV from the measured one and its dE/dP 7 meV per GPa, though a soft crystal's error per GPa can be many times that, and those tests say nothing of a magnet's slopes."}, "notes": ["The remaining notes are on the crystal's structure and ground state.", "The measured crystal that matches it was made under high pressure, and may be only metastable at normal pressure.", "In our tests on oxides, the gap in r²SCAN with a U missed measured ones by 0.5 eV on average, and was about as often too wide as too narrow.", "r²SCAN+U can choose the wrong magnetic order, or give one to a crystal that really has none."], "caution": "Some of these results are doubtful; see the notes after them.", "values": {"gap_slope_with_pressure_meV_per_GPa": -1.8, "gap_slope_with_log_volume_eV": 0.38, "least_direct_gap_slope_with_log_volume_eV": 0.25, "log_moment_slope_with_log_volume": 0.0, "hydrostatic_bulk_modulus_GPa": 217}, "structure": {"cell": {"a": 7.48}, "sites": [["Ca", "2a", 0, 0, 0], ["Fe", "6b", 0, 0.5, 0.5], ["Ti", "8c", 0.25, 0.25, 0.25], ["O", "24g", 0, 0.1882, 0.2986]], "relaxed_in": "r²SCAN+U (U = 2.5 eV on Fe and 1.4 eV on Ti)", "starting_structure": "a measured one from the Crystallography Open Database"}, "ground_state": {"method": "r²SCAN+U", "program": "dft", "energy_above_hull_meV_per_atom": 29, "band_gap_eV": 1.55, "magnetic_order": "ferromagnetic", "kind_of_order_is_decided_in_this_method": false}, "notes_on_the_results": {"notes": ["With 2% less and more volume (steps of 0.02 in ln V), and the shape and atoms relaxed, in the same magnetic order, the pressure changes by +4.53 and −4.16 GPa, which is a bulk modulus of 217 GPa.", "The r²SCAN+U gap changes by −7 meV when squeezed and by +8 meV when stretched, so dE/d ln V is 0.38 eV and dE/dP is −1.8 meV per GPa.", "The least direct gap changes by −4 meV when squeezed and by +6 meV when stretched, so its dE/d ln V is 0.25 eV and its dE/dP is −1.1 meV per GPa.", "The integral of the spin density's size, which is 0.60 μB per atom, changes by 0.00% when squeezed and by 0.00% when stretched, so d ln m/d ln V is 0.00. The net moment doesn't change.", "A slope of under 1 eV in the volume is within the method's error, so even its sign is unsure.", "The remaining notes are on the crystal's structure and ground state.", "The magnetic order is undecided, since the lowest states are too close to rank with confidence.", "The gap depends on the order: in r²SCAN+U and on the same k-points, another state, with opposed spins and no net moment, has a gap that is 0.12 eV wider."]}, "run_times": {"this_property": ["r²SCAN+U relaxation in a fixed cell, 3 runs (20 atoms, 6×6×6 k-mesh, spin-polarised): from 9 s (1 step) to 17 s (3 steps) on 16 vCPUs (AMD EPYC), summing to 39 s.", "r²SCAN+U single point with band energies, 3 runs (20 atoms, 6×6×6 k-mesh, bands at 25 k-points, spin-polarised): 9 to 12 s each on 16 vCPUs (AMD EPYC), summing to 31 s.", "Together these used 19 vCPU-minutes."]}}